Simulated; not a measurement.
{"formula": "Sr3Pd6Ga2", "space_group": "Im-3m", "property": "plasma frequency and Fermi velocity", "method": {"name": "r²SCAN", "program": "The DFT code and BoltzTraP2 26.3.1", "known_error": "In our tests on 28 metals, its plasma frequencies missed the measured ones by 13% in the median and were mostly too high, most of all in the magnets Fe and FeSn, at 1.7 and 2.6 times the measured."}, "notes": ["BoltzTraP2 interpolated the bands from 328 irreducible k-points. The sums over the Fermi surface are at 300 K, without spin–orbit coupling. The plasma frequency is Drude's, unscreened. All electrons are taken to have one mean free path λ, which isn't calculated. Correlations that make electrons heavier are left out."], "structure": {"cell": {"a": 9.726}, "sites": [["Sr", "12e", 0.3011, 0, 0], ["Pd", "24h", 0, 0.32, 0.32], ["Ga", "8c", 0.25, 0.25, 0.25]], "relaxed_in": "r²SCAN", "starting_structure": "a calculated one from the Alexandria database"}, "values": {"plasma_frequency_eV": 3.21, "rms_fermi_velocity_1e5_m_per_s": 4.37, "resistivity_times_mean_free_path_1e-16_ohm_m2": 21.8}, "ground_state": {"method": "r²SCAN", "program": "dft", "energy_above_hull_meV_per_atom": 36, "magnetic_order": "none"}, "notes_on_the_results": {"notes": ["On their own k-mesh, these sums have 0.43 states per eV and atom at the Fermi level."]}, "run_times": {"this_property": ["r²SCAN single point with band energies, 9 runs (22 atoms, 5×5×5 k-mesh): from 14 s (bands at 16 k-points) to 2.6 min (bands at 320 k-points) on 16 vCPUs (Intel Xeon), summing to 11 min.", "BoltzTraP2, band interpolation and Boltzmann transport, 5 runs (22 atoms, 10 bands): from 3 s (16 irreducible k-points) to 7 s (328 irreducible k-points) on 4 vCPUs (AMD EPYC), summing to 21 s.", "Together these used 3.0 vCPU-hours."]}}